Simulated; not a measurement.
{"formula": "K3Al2Bi3", "space_group": "Cmcm", "property": "spin–orbit splittings at the band edges", "method": {"name": "r²SCAN with spin–orbit coupling", "program": "dft", "known_error": "In our tests on 11 semiconductors with no atom heavier than tellurium, r²SCAN's split-off energies were typically 5% under the measured ones (in Carrier and Wei, arXiv:cond-mat/0403409), while its gaps are usually too narrow, and its spin splittings have had only one test against measurement (Sakano et al., arXiv:1205.3005)."}, "notes": ["The bands, and so the gap, were made self-consistent with spin–orbit coupling, with no atom moved.", "The crystal has an inversion, which with time reversal keeps every level twofold, so no band's spins are split.", "Coordinates of k are in the reciprocal axes of the conventional cell.", "The remaining notes are on the crystal's structure and ground state.", "The ground state's two gaps alone don't show whether spin–orbit coupling has inverted the bands.", "Without spin–orbit coupling, the gap in r²SCAN+rVV10 of a compound of Pb, Bi or Po can be far wider than the real one, as it is in PbTe and Bi₂Te₃.", "With spin–orbit coupling a gap in r²SCAN+rVV10 is usually too narrow, unless the bands are inverted, so it needn't be nearer the real one than the gap without."], "caution": "Some of these results are doubtful; see the notes after them.", "structure": {"cell": {"a": 21.192, "b": 7.866, "c": 6.866}, "sites": [["K", "4c", 0, 0.1468, 0.25], ["K", "8g", 0.1774, 0.8221, 0.25], ["Al", "8e", 0.4177, 0, 0], ["Bi", "4c", 0, 0.6974, 0.25], ["Bi", "8g", 0.1532, 0.3071, 0.25]], "relaxed_in": "r²SCAN+rVV10", "starting_structure": "a guess, made by putting other elements into another crystal's structure, and relaxing or resizing it with learned potentials"}, "values": {"r²SCAN_gap_without_the_coupling_eV": 0.6, "r²SCAN_gap_with_the_coupling_eV": 0.41, "valence_top_at": "Γ", "conduction_bottom_at": "zone-boundary point k = (1, 0, 0)", "valence_spin_splitting_meV": 0, "valence_spin_splitting_coefficient_α_eV_Å": 0, "conduction_spin_splitting_meV": 0, "conduction_spin_splitting_coefficient_α_eV_Å": 0}, "ground_state": {"method": "r²SCAN+rVV10", "program": "dft", "energy_above_hull_meV_per_atom": 0, "magnetic_order": "none"}, "notes_on_the_results": {"notes": ["In so narrow a gap the coupling may have inverted the bands, which this calculation doesn't check.", "Without the coupling, neither edge is a threefold level that lies clear of the other bands, so no split-off energy is given.", "The remaining notes are on the crystal's structure and ground state.", "The crystal's relaxation began in space group P2_1/m with 16 atoms in the primitive cell, and ended within 0.03 Å of the higher symmetry of space group Cmcm.", "Learned potentials relaxed some other structures of this formula and put them higher, and DFT didn't calculate them, so one may still be lower."]}, "run_times": {"this_property": ["r²SCAN single point (16 atoms, 18 k-points): 17 s on 4 vCPUs (Intel Xeon).", "r²SCAN single point (16 atoms, 72 k-points): 6 s on 16 vCPUs (AMD EPYC).", "r²SCAN single point with band energies, 3 runs (16 atoms, 48 k-points): from 8 s (bands at 11 k-points) to 14 s (bands at 89 k-points) on 16 vCPUs, summing to 34 s.", "r²SCAN+SOC single point with band energies (16 atoms, 24 k-points, with a search for the band edges over many further k-points): 20 s on 16 vCPUs (AMD EPYC).", "Together these used 17 vCPU-minutes."]}}